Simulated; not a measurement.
{"material": "amorphous SiO₂/largely crystalline HfO₂ with an oxide layer of Tm, at 10.9×10¹⁴ cations/cm²", "family": "thinner and thicker dipole layers between amorphous silica and largely crystalline hafnia", "design": {"dopant": "Tm", "codopant": null, "share": 50, "cations": 12}, "added_cations_1e14_per_cm2": {"Tm": 10.88}, "method": "Learned potentials made this structure. NEP89 quenched the two films, and PET-MAD relaxed them, and then, with every mass set to 25 u, melted the middle of the stack at 5000 K, held it at 3200 K for 4.5 ps, cooled it to 1400 K in 9 ps and then to 100 K, and relaxed it. r²SCAN in our DFT code at 500 eV (PAW, Γ point, dipole correction) then relaxed it for up to 12 steps, towards 0.12 eV/Å. Atoms tagged 0 stayed where the potentials put them, and those tagged 2 moved as one body. The undoped stacks' and crystalline oxides' values were calculated beforehand in our DFT code, with the same PAW files. A threshold shift is the vacuum step of a blank, which is the same stack with a layer of HfO₂, less this stack's. The learned potential is poor for open 4f shells, so it melted Lu in place of Tm, and only the DFT relaxation tells the two apart. There Tm is trivalent, with its 4f electrons held in the core, so their levels are left out of the gap. The blank's layer has as many cations as this one. What HSE06 adds to the blank is taken from a blank with eight. No cell was tested for whether bonds still join the silica to the hafnia.", "check_against_measurements": "At this dose the method failed its check. With La, Al and Y, mean shifts from the blank were 0.37 V off, where predicting no shift gives 0.29, though the three came out in the measured order. From the stack with no layer, which wasn't the check's zero, they were 0.20 V off. The measured values were interpolated or scaled from other doses, and the other elements and quantities are unchecked at this one. No measured shift was compared for Tm.", "limits": "There is no silicon channel, gate metal or fixed charge, and the layer was put at the interface by hand. The potentials have no explicit long-range electrostatics. PET-MAD's energies favour large dipoles more than r²SCAN's do, so it probably exaggerates differences between layers. The slab's free faces can set its gap. The melt's height is fixed by an assumed volume for each oxide, which the added thickness mostly repeats.", "note": "This is one small glass. Its step scatters from glass to glass by 0.6 to 1.2 V, depending on the layer, so only the mean of many is a prediction. A state's shares are as our DFT code divides it among the atoms, and another division would give other shares.", "caution": "Some of these results are doubtful; see the notes after them.", "zero_of_the_shifts": "The blank only adds HfO₂ to HfO₂, which should shift nothing, yet its vacuum step lies 0.41 ± 0.05 V from that of the stack with no layer, for an unknown cause. So the zero of these shifts is unsure by about that much, and those from the blank were mostly more negative than the measured ones. This layer's mean shift is negative from the blank and positive from the stack with no layer, so the calculation doesn't show which way it moves a threshold.", "threshold_shift_of_all_cells_V": {"mean": -0.392, "standard_error": 0.08, "cells": 128, "mean_from_the_stack_with_no_layer": 0.018}, "r2SCAN": {"vacuum_step_hafnia_less_silica_eV": -2.009, "slab_gap_eV": 3.744, "highest_filled_state_shares": {"O": 0.95, "Si": 0.01, "Hf": 0.0, "Tm": 0.03}, "lowest_empty_state_shares": {"O": 0.4, "Si": 0.0, "Hf": 0.6, "Tm": 0.0}, "threshold_shift_V": 0.723, "largest_force_left_eV_per_angstrom": 0.237, "dopants": {"Tm": {"effective_coordination_number": 4.91, "oxygen_bond_angstrom": 2.177, "share_of_its_oxygens_on_Si": 0.54, "share_of_its_oxygens_on_Hf": 0.38}}, "Si_O_Si_bridges": 39, "oxygens_on_one_Si": 18, "O_O_bonds": 0}, "structure_from_the_learned_potentials": {"cell_angstrom": [10.5, 10.5, 31.0], "elements": "O O Si Si Si Si O Si O O O Si O O O O O O O O Si Si Si Si O O O O O O O Si O O O O O O Si O Si O O O Si Si Si Si O O Si Si Si O O O Si O O O O O O Si Si Si O O O O O O Hf O O O Hf O Hf O O Hf Hf O Hf O O O O Hf O Hf Hf O O O O O O O O O O O O O O O O Hf O O Hf Hf O Hf O O O O Hf Hf Hf O Hf Hf Hf Hf O O O O O O Hf O O O O Hf Hf O O Hf O O O Tm O O Tm Tm O O O O O Tm O Tm Tm Tm O Tm O Tm O Tm O O Tm O O Tm", "tags": "010000111110011101010010010000100010011011011011111011111011000100110000112111222221222122211122112221212111111212222112121212211211222112112121111111111111111111111111111111", "positions_angstrom": [[1.488, 1.186, 7.27], [3.649, 1.288, 10.445], [5.208, 3.607, 6.614], [2.001, 6.512, 8.835], [0.108, 1.765, 7.965], [2.524, 10.424, 7.044], [0.289, 0.962, 12.235], [5.808, 8.888, 11.411], [5.437, 3.026, 14.915], [6.168, 9.862, 12.587], [7.533, 4.843, 15.276], [10.142, 4.735, 8.265], [2.964, 9.984, 8.563], [9.423, 7.472, 9.975], [4.777, 9.43, 10.313], [2.925, 6.001, 12.398], [0.076, 7.246, 5.471], [8.33, 5.989, 11.932], [6.92, 10.474, 6.483], [3.465, 5.096, 15.976], [5.449, 0.636, 6.817], [6.545, 5.991, 6.756], [4.458, 6.064, 11.811], [3.738, 6.014, 6.479], [5.057, 3.62, 8.231], [6.612, 3.818, 10.358], [7.717, 6.801, 6.0], [5.443, 2.107, 6.138], [2.614, 6.814, 5.647], [1.752, 9.341, 6.113], [2.276, 7.201, 10.251], [5.653, 4.68, 9.294], [9.348, 0.839, 7.456], [1.266, 7.563, 7.839], [0.859, 4.754, 16.096], [9.539, 5.99, 7.444], [3.376, 6.123, 8.064], [2.5, 10.212, 17.876], [7.022, 2.786, 11.581], [9.103, 8.836, 6.586], [1.687, 6.946, 11.76], [0.026, 1.635, 9.601], [10.342, 3.314, 7.484], [9.319, 10.006, 10.764], [6.981, 3.339, 14.674], [9.23, 7.217, 6.4], [4.06, 1.612, 12.016], [2.283, 4.268, 16.729], [4.636, 5.434, 10.337], [8.375, 1.948, 11.2], [9.772, 1.064, 10.984], [4.172, 0.146, 9.442], [2.527, 9.172, 16.501], [7.383, 3.479, 13.071], [9.3, 4.8, 9.693], [0.38, 6.013, 11.606], [9.442, 6.032, 10.798], [7.96, 9.428, 8.68], [1.522, 8.3, 12.58], [7.175, 8.314, 10.798], [6.523, 4.466, 6.188], [3.907, 4.44, 6.052], [3.986, 0.092, 6.297], [8.509, 8.813, 10.059], [1.427, 7.761, 6.222], [8.323, 10.082, 7.254], [3.288, 2.899, 12.575], [9.235, 4.636, 18.06], [5.176, 6.732, 6.289], [1.083, 5.178, 8.875], [6.45, 5.825, 8.407], [5.37, 0.556, 8.436], [7.485, 1.847, 21.399], [2.223, 8.173, 21.559], [7.478, 4.244, 23.707], [7.418, 8.563, 19.773], [5.741, 9.782, 20.013], [9.221, 5.641, 21.804], [7.479, 8.025, 25.086], [0.484, 6.779, 23.504], [3.979, 4.25, 23.716], [5.729, 5.361, 23.99], [3.977, 8.028, 25.092], [0.429, 5.795, 19.853], [5.729, 0.117, 23.998], [0.479, 4.249, 23.716], [9.228, 1.48, 25.478], [9.228, 2.903, 21.632], [2.228, 1.484, 25.486], [3.978, 2.78, 25.11], [5.729, 1.482, 25.476], [0.447, 7.088, 21.398], [7.43, 7.102, 21.362], [0.515, 3.26, 19.91], [2.229, 9.177, 25.523], [2.229, 3.929, 25.529], [3.997, 5.789, 19.91], [2.132, 0.345, 21.837], [9.225, 3.925, 25.528], [0.482, 9.503, 23.706], [3.971, 1.531, 23.523], [5.724, 8.227, 21.596], [2.227, 6.734, 25.469], [3.892, 3.13, 19.715], [7.477, 1.527, 23.521], [7.653, 0.581, 19.855], [2.24, 2.921, 21.69], [5.741, 5.672, 21.814], [5.686, 2.935, 21.589], [5.716, 4.406, 20.102], [3.901, 9.241, 15.717], [3.967, 6.779, 23.506], [9.189, 9.65, 20.068], [0.481, 8.027, 25.091], [5.731, 9.172, 25.518], [2.229, 0.122, 24.004], [7.479, 9.499, 23.7], [5.681, 0.475, 18.264], [9.216, 8.176, 21.533], [3.977, 9.504, 23.706], [2.225, 9.621, 20.122], [0.478, 2.78, 25.11], [3.953, 1.855, 21.479], [9.23, 6.73, 25.458], [0.475, 1.776, 21.392], [9.229, 5.36, 23.99], [2.228, 5.367, 23.995], [4.031, 7.137, 21.411], [5.742, 0.406, 21.748], [5.732, 3.926, 25.529], [7.445, 5.771, 19.813], [1.289, 9.869, 15.631], [5.727, 6.732, 25.456], [0.48, 1.532, 23.523], [7.479, 2.778, 25.106], [2.25, 5.002, 18.195], [9.305, 0.364, 21.804], [9.227, 9.17, 25.516], [7.914, 2.401, 15.582], [9.231, 4.362, 20.142], [9.23, 0.116, 23.999], [9.066, 7.023, 16.966], [7.477, 6.773, 23.502], [2.194, 4.41, 20.217], [9.044, 9.895, 17.909], [3.592, 0.372, 12.996], [9.749, 1.983, 17.293], [9.54, 3.693, 16.236], [2.206, 7.691, 17.144], [4.016, 8.515, 19.722], [5.624, 9.694, 14.535], [1.604, 10.223, 13.305], [5.547, 4.645, 18.085], [6.858, 7.918, 14.717], [5.272, 5.257, 12.98], [7.465, 3.24, 19.807], [0.524, 0.482, 19.732], [3.89, 1.532, 18.084], [6.99, 10.388, 15.946], [7.653, 1.132, 17.47], [7.614, 8.512, 16.657], [4.149, 6.408, 17.746], [5.11, 7.526, 12.033], [7.346, 5.64, 17.544], [3.785, 0.54, 19.977], [7.123, 6.22, 13.534], [2.186, 5.647, 21.829], [0.38, 0.353, 17.479], [2.532, 2.677, 16.805], [6.045, 7.309, 17.442], [3.899, 4.12, 14.077], [0.487, 8.437, 19.647], [5.688, 1.92, 11.919], [0.411, 6.48, 17.757]]}, "structure_after_r2SCAN": {"cell_angstrom": [10.5, 10.5, 31.0], "elements": "O O Si Si Si Si O Si O O O Si O O O O O O O O Si Si Si Si O O O O O O O Si O O O O O O Si O Si O O O Si Si Si Si O O Si Si Si O O O Si O O O O O O Si Si Si O O O O O O Hf O O O Hf O Hf O O Hf Hf O Hf O O O O Hf O Hf Hf O O O O O O O O O O O O O O O O Hf O O Hf Hf O Hf O O O O Hf Hf Hf O Hf Hf Hf Hf O O O O O O Hf O O O O Hf Hf O O Hf O O O Tm O O Tm Tm O O O O O Tm O Tm Tm Tm O Tm O Tm O Tm O O Tm O O Tm", "tags": "010000111110011101010010010000100010011011011011111011111011000100110000112111222221222122211122112221212111111212222112121212211211222112112121111111111111111111111111111111", "positions_angstrom": [[1.488, 1.186, 7.27], [3.546, 1.278, 10.37], [5.208, 3.607, 6.614], [2.001, 6.512, 8.835], [0.108, 1.765, 7.965], [2.524, 10.424, 7.044], [0.171, 1.096, 12.244], [5.846, 8.936, 11.319], [4.988, 3.132, 14.57], [6.202, 9.972, 12.428], [7.048, 5.118, 14.899], [10.142, 4.735, 8.265], [2.964, 9.984, 8.563], [9.446, 7.456, 9.971], [4.765, 9.393, 10.25], [2.907, 6.098, 12.334], [0.076, 7.246, 5.471], [8.336, 5.967, 11.949], [6.92, 10.474, 6.483], [3.092, 5.23, 15.69], [5.449, 0.636, 6.817], [6.545, 5.991, 6.756], [4.43, 6.123, 11.696], [3.738, 6.014, 6.479], [5.057, 3.62, 8.231], [6.604, 3.874, 10.371], [7.717, 6.801, 6.0], [5.443, 2.107, 6.138], [2.614, 6.814, 5.647], [1.752, 9.341, 6.113], [2.266, 7.25, 10.226], [5.653, 4.68, 9.294], [9.348, 0.839, 7.456], [1.266, 7.563, 7.839], [0.498, 4.904, 15.704], [9.539, 5.99, 7.444], [3.376, 6.123, 8.064], [2.108, 10.274, 17.538], [6.953, 2.772, 11.546], [9.103, 8.836, 6.586], [1.63, 6.999, 11.703], [0.007, 1.65, 9.596], [10.342, 3.314, 7.484], [9.356, 10.001, 10.751], [6.508, 3.57, 14.507], [9.23, 7.217, 6.4], [3.947, 1.708, 11.897], [1.89, 4.373, 16.375], [4.581, 5.467, 10.251], [8.277, 1.918, 11.111], [9.708, 1.095, 10.945], [4.172, 0.146, 9.442], [2.16, 9.235, 16.191], [7.291, 3.306, 13.086], [9.293, 4.789, 9.688], [0.384, 5.992, 11.581], [9.425, 6.011, 10.796], [7.96, 9.428, 8.68], [1.443, 8.345, 12.515], [7.221, 8.285, 10.802], [6.523, 4.466, 6.188], [3.907, 4.44, 6.052], [3.986, 0.092, 6.297], [8.55, 8.808, 10.041], [1.427, 7.761, 6.222], [8.323, 10.082, 7.254], [3.056, 2.957, 12.315], [8.909, 4.714, 17.617], [5.176, 6.732, 6.289], [1.083, 5.178, 8.875], [6.45, 5.825, 8.407], [5.37, 0.556, 8.436], [7.054, 1.902, 21.015], [1.803, 8.213, 21.181], [7.049, 4.291, 23.305], [7.012, 8.581, 19.369], [5.312, 9.803, 19.65], [8.795, 5.671, 21.409], [7.05, 8.072, 24.684], [0.054, 6.825, 23.102], [3.55, 4.297, 23.314], [5.3, 5.408, 23.588], [3.548, 8.075, 24.69], [-0.006, 5.823, 19.475], [5.3, 0.164, 23.596], [0.05, 4.296, 23.314], [8.799, 1.526, 25.076], [8.792, 2.953, 21.207], [1.798, 1.531, 25.084], [3.549, 2.827, 24.708], [5.3, 1.528, 25.074], [0.028, 7.121, 21.004], [7.018, 7.116, 20.953], [0.096, 3.282, 19.506], [1.8, 9.223, 25.121], [1.799, 3.976, 25.127], [3.574, 5.794, 19.563], [1.718, 0.39, 21.45], [8.796, 3.971, 25.126], [0.052, 9.55, 23.304], [3.542, 1.578, 23.121], [5.31, 8.258, 21.198], [1.798, 6.781, 25.067], [3.462, 3.147, 19.317], [7.048, 1.573, 23.119], [7.197, 0.58, 19.547], [1.82, 2.961, 21.304], [5.333, 5.713, 21.418], [5.275, 2.978, 21.168], [5.306, 4.446, 19.681], [3.513, 9.419, 15.388], [3.538, 6.826, 23.104], [8.778, 9.684, 19.726], [0.051, 8.073, 24.689], [5.302, 9.219, 25.116], [1.8, 0.169, 23.602], [7.05, 9.546, 23.298], [5.271, 0.455, 17.904], [8.793, 8.202, 21.161], [3.548, 9.55, 23.304], [1.81, 9.654, 19.751], [0.049, 2.826, 24.708], [3.534, 1.888, 21.076], [8.801, 6.776, 25.056], [0.056, 1.824, 20.996], [8.8, 5.407, 23.588], [1.799, 5.413, 23.593], [3.611, 7.174, 21.022], [5.295, 0.446, 21.383], [5.303, 3.973, 25.127], [7.053, 5.756, 19.426], [0.914, 9.907, 15.321], [5.298, 6.779, 25.054], [0.051, 1.578, 23.121], [7.049, 2.824, 24.704], [1.811, 5.06, 17.85], [8.898, 0.416, 21.432], [8.798, 9.216, 25.114], [7.221, 2.886, 15.789], [8.818, 4.403, 19.712], [8.801, 0.163, 23.597], [8.6, 7.159, 16.656], [7.048, 6.82, 23.1], [1.77, 4.437, 19.834], [8.645, 10.02, 17.65], [3.572, 0.478, 12.927], [9.426, 2.031, 16.772], [9.202, 3.746, 15.765], [1.825, 7.76, 16.798], [3.582, 8.517, 19.328], [5.324, 10.008, 14.288], [1.523, 10.298, 13.2], [5.116, 4.702, 17.712], [6.443, 8.167, 14.597], [5.192, 5.268, 12.842], [7.059, 3.208, 19.315], [0.114, 0.52, 19.368], [3.499, 1.574, 17.685], [6.74, 10.646, 15.682], [7.271, 1.338, 17.297], [7.144, 8.699, 16.542], [3.727, 6.508, 17.44], [5.142, 7.56, 11.956], [6.94, 5.666, 17.109], [3.382, 0.556, 19.598], [6.891, 6.602, 13.304], [1.749, 5.689, 21.442], [-0.028, 0.383, 17.113], [2.142, 2.78, 16.401], [5.622, 7.349, 17.206], [3.497, 4.316, 13.771], [0.07, 8.464, 19.261], [5.557, 1.978, 11.783], [-0.046, 6.545, 17.38]]}, "notes_on_the_results": {"known_limit": "Where our DFT code holds a lanthanide's 4f shell in the core, it uses pslibrary's PAW files with an added f projector. That projector was set by agreement with VASP, so a repeat in VASP isn't wholly independent. "}, "run_times": ["melt and quench of 2 cells with the learned potential PET-MAD, 64 runs (174 atoms): 3,238 to 5,021 s each on 4 vCPUs (AMD EPYC).", "r²SCAN relaxation in our DFT code, 128 runs (174 atoms): 156 to 1,093 s each on 16 vCPUs (AMD EPYC, Intel Xeon).", "HSE06 single point in our DFT code, 4 runs (174 atoms): 609 to 1,750 s each on 16 vCPUs (AMD EPYC, Intel Xeon)."]}